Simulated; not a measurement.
{"film": "amorphous Ga–Zn oxide (Ga:Zn = 1:5)", "defect": "one added H", "method": "Plane-wave PAW DFT in VASP 6.6.1, with the potentials In_d, Ga_d_GW, Zn, O and H, at 450 eV, in a periodic amorphous cell of about 72 metal atoms, made self-consistent at the one k-point (¼, ¼, ¼). Each run begins with a rough one in PBEsol, which in a charged cell gives a BRMIX warning, as it starts from neutral atoms. Every run is a single point at a structure that r²SCAN relaxed in our DFT code, in a cell that a learned potential had quenched. A defect's structure is a minimum from a search about one site. It needn't be the lowest there, nor its charge the stable one. The cell has one defect for about 100 O, and a uniform background cancels any charge. Its O are matched to the perfect film's by the least movement, which also names any vacant site, and a distance from the defect is from the nearest of that site and its H. r²SCAN and LAK are meta-GGAs, and HSE06 is a screened hybrid. A shift is a core electron's binding energy, as XPS sees it, less its element's mean in the perfect cell. An initial-state shift has no hole, and is that of the depth of r²SCAN's 1s level, for the metals too. A shift with the hole comes from the cost in total energy of taking an electron from one atom's O 1s, In 3d, Ga 2p or Zn 2p shell and out of the cell, while the valence electrons relax, without spin, and the atoms and the other core electrons are held. That cost less the 1s level's depth is set against its mean over eight O, or two atoms of that metal, drawn at random from the perfect cell, and the difference is added to the initial-state shift. A defect's cell is aligned with the perfect one on the levels of the half of the atoms that lie furthest from the defect. The atoms described are any hydroxyl's O, the nearest metal to any H on metal and, where electrons are trapped, the nearby metal or pair of metals whose spheres gain most s electrons in r²SCAN. Beside an H, those must also match the metals that hold the electrons in our DFT code. If that leaves no O or no metal, the most changed one is added, which is that within 4 Å whose 1s level the defect moves most, up or down. In, Ga and Zn count as bonded to O within 2.65, 2.35 and 2.5 Å, and to H within 2.45, 2.2 and 2.25, and H to O within 1.3.", "film's_making": "The film is modelled by 7 cubic, periodic and stoichiometric cells of 150 atoms, with no surface and no hydrogen of their own. A learned potential cooled each from a melt, at 30 K/ps from 1,900 to 700 K, at no pressure. Most compositions were cooled more slowly, but those like this one then tend to crystallise. 1 more of this film's cells was dropped for beginning to crystallise. r²SCAN relaxed the cells to zero pressure, though a cube keeps a shear stress of about 1 GPa, and aged them: it put a vacancy (neutral, and +2) or a proton at each O, or a hydride beside each metal atom, relaxed, undid that and relaxed again, and kept any form that was over 0.04 eV lower with no O–O or metal–metal bond. A wider search can still find lower ones. A sputtered or ALD film isn't made so, and its structure may differ.", "known_errors": "An initial-state shift can have the wrong sign beside a defect: in our first 450 or so defects, r²SCAN's hole added 0.4 to 1.0 eV at a hydroxyl, and took 0.3 to 1.0 eV from a metal with trapped electrons, 0.2 ± 0.1 from a hydride's metal and 0.1 ± 0.2 from an O beside a vacancy. Beside a charged defect that was alone, with no free carriers, the shifts would be roughly 0.2 eV higher for each positive charge and lower for each negative one, which can be 100% of them, and that isn't added. The few drawn atoms leave the zero of the shifts with a hole unsure by about 0.04 eV, or 8% of a shift of 0.5 eV. In five defects' cells, a cutoff of 600 eV or four k-points moved r²SCAN's shifts by at most 0.01 eV, or 2% of their mean size. Between gases, such shifts were within about 5% of those of PySCF with all electrons, though each metal had only two or three gases. No larger cell was tried, and no second code has repeated a film.", "lab_check": "Against hydroxyls' measured O 1s shifts in eight crystalline hydroxides and oxyhydroxides, r²SCAN's were 14% (0.16 eV) off on average, mostly too small, which passes our bar of 25%. LAK's and HSE06's were 12% off. In amorphous InGaZnO₄, ZnGa₂O₄ and ZnAl₂O₄, seven separations of O 1s from a metal's line, less the same in that metal's own oxide, were 92% (0.23 eV) off in r²SCAN, which misses that bar, though the sources themselves scatter by 0.1 to 0.3 eV. The shifts of metal–metal bonds in GaSe and InSe had the right sign and were 33% too small, but are too few for a test. No shift at a vacancy or a hydride was checked.", "series": "XPS shifts: added H atoms in amorphous Ga–Zn oxide (Ga:Zn = 1:5)", "cell": {"name": "cell 5, site 117", "atoms_with_no_defect": "Ga12 Zn60 O78", "side_Å": 12.34, "film's_density_g/cm³": 5.27}, "charge": "−1", "hydrogen_is": "H on metal", "atoms_within_4_Å_of_the_defect_or_described_below,_by_their_numbers_in_this_cell,_xyz_in_Å": "H 150: 0.00 0.00 0.00; Zn 56: -0.21 1.12 1.23; Zn 47: -1.49 -0.96 0.13; O 94: -2.22 0.51 1.41; Zn 70: 0.69 1.72 -2.12; O 82: -0.85 -2.27 1.52; O 72: 1.96 1.83 1.01; O 105: -2.15 -0.66 -1.82; O 76: -1.11 2.16 -1.72; O 83: 1.89 -2.05 -1.06; O 117: 0.43 0.26 2.96; O 86: 0.53 -0.12 -3.02; Zn 44: 2.35 0.39 2.23; O 141: -0.66 3.00 1.51; Zn 52: 0.29 -1.68 2.99; Zn 40: 2.23 -0.87 -2.51; Zn 20: -0.82 -1.58 -3.08; O 84: 2.54 1.75 -1.84; Ga 4: -2.30 1.04 -2.55; Ga 0: 2.72 -2.50 0.51; Zn 35: -1.11 3.64 -0.41; O 79: 3.13 -1.27 1.83; Zn 45: -3.17 2.10 0.85; O 129: -3.43 -1.96 0.23; Ga 2: 3.24 2.27 -0.24", "about_this_form": ["This form came from a search for H on metal, which usually isn't the lowest at this charge: in r²SCAN a hydroxyl beside a metal–metal bond is often lower."], "atoms": [{"line": "O 1s of atom 94", "is": "the most changed O within 4 Å", "neighbours_(and_how_many_O_each_metal_has)": "Zn at 1.94 Å (4 O), Zn at 2.02 Å (4 O), Zn at 2.07 Å (4 O), Zn at 2.10 Å (4 O), Zn at 2.28 Å (5 O)", "from_the_defect_Å": 2.67, "in_the_perfect_film": "Zn at 1.95 Å (4 O), Zn at 1.97 Å (4 O), Zn at 2.00 Å (4 O), Zn at 2.14 Å (4 O)", "moved_from_there_Å": 0.35, "initial-state_shift_in_r²SCAN_eV": -0.5, "of_which_the_change_from_the_perfect_film_eV": -0.53, "shift_with_the_hole_eV": {"r²SCAN": -0.71, "LAK": -0.74, "HSE06": -0.75}}, {"line": "Zn 2p of atom 56", "is": "the nearest metal to an H on metal", "neighbours": "O at 1.96, 2.04, 2.10 and 2.30 Å; H at 1.68 Å; nearest metal Zn at 2.67 Å", "from_the_defect_Å": 1.68, "in_the_perfect_film": "O at 1.92, 1.95, 1.99 and 2.07 Å; nearest metal Zn at 2.82 Å", "moved_from_there_Å": 0.4, "initial-state_shift_in_r²SCAN_eV": -0.09, "of_which_the_change_from_the_perfect_film_eV": -0.13, "shift_with_the_hole_eV": {"r²SCAN": -0.31, "LAK": -0.32, "HSE06": -0.36}}], "other_atoms_within_4_Å": {"columns": "the atom (and its neighbours), its distance from the defect in Å, its initial-state shift in r²SCAN, and the change in that from the perfect film, in eV", "rows": ["Zn 47 (4 O and 1 H, was 4 O) 1.78 -0.02 -0.19", "Zn 70 (4 O) 2.82 -0.12 0.01", "O 82 (Zn4) 2.86 -0.28 -0.31", "O 72 (GaZn3) 2.87 -0.43 -0.45", "O 105 (GaZn3) 2.90 0.14 -0.21", "O 76 (GaZn2) 2.98 -0.33 -0.03", "O 83 (GaZn2) 2.98 -0.32 -0.08", "O 117 (Zn4) 3.00 0.07 -0.17", "O 86 (Zn4) 3.07 -0.42 0.03", "Zn 44 (4 O) 3.27 -0.45 -0.17", "O 141 (Zn4) 3.42 -0.57 -0.01", "Zn 52 (4 O) 3.44 0.04 -0.10", "Zn 40 (3 O) 3.47 0.15 0.02", "Zn 20 (4 O) 3.56 -0.42 0.00", "O 84 (GaZn2) 3.59 -0.22 -0.12", "Ga 4 (4 O) 3.59 -0.04 -0.10", "Ga 0 (4 O) 3.73 -0.51 -0.01", "Zn 35 (4 O) 3.83 -0.33 0.00", "O 79 (GaZn2) 3.84 -0.26 -0.06", "Zn 45 (4 O) 3.90 -0.18 -0.09", "O 129 (Zn4) 3.96 -0.21 -0.25", "Ga 2 (4 O) 3.97 -0.42 -0.32"]}, "initial-state_shifts_in_r²SCAN_of_the_cell's_78_O": {"mean_change_from_the_perfect_film_of_the_12_within_4_Å_eV": -0.18, "greatest_eV": {"here": 0.87, "at_the_same_sites_in_the_perfect_film": 0.86}, "number_over_+0.8_eV": {"here": 1, "at_the_same_sites_in_the_perfect_film": 2}}, "rough_addition_to_the_shifts_beside_the_defect_if_it_were_alone,_with_no_background_or_free_carriers,_as_a_point_charge_in_the_film's_calculated_static_permittivity_eV": -0.24, "mean_seconds_for_one_hole_on_16_vCPUs,_with_the_last_two_starting_from_r²SCAN's_orbitals": {"the start in PBEsol": 168, "r²SCAN": 206, "LAK": 223, "HSE06": 1879}, "run_times": ["r²SCAN ground state, with core levels and field gradients, in VASP, 2 runs (150 to 151 atoms): 391 to 395 s each on 16 vCPUs (AMD EPYC, Intel Xeon).", "single points with a core hole in r²SCAN, then LAK, then HSE06, in VASP, 2 runs (151 atoms): 2,426 to 2,528 s each on 16 vCPUs (AMD EPYC, Intel Xeon).", "LAK ground state, with core levels and field gradients, in VASP (151 atoms): 400 s on 16 vCPUs (Intel Xeon).", "HSE06 ground state, with core levels and field gradients, in VASP (151 atoms): 2,801 s on 16 vCPUs (AMD EPYC)."]}